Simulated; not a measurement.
{"property": "capture of carriers at a defect's level", "host": "In₀.₅Ga₀.₅As, with In and Ga in alternate (001) planes (the real alloy is mostly random)", "formula": "InGaAs2", "space_group": "P-4m2", "defect": "Au on a site of Ga", "symbol": "Au_Ga", "level": "(0/-1)", "series": ["Capture at the levels of Au_Ga in In₀.₅Ga₀.₅As, with In and Ga in alternate (001) planes (the real alloy is mostly random)", "Capture at the (0/-1) level of Au_Ga in In₀.₅Ga₀.₅As, with In and Ga in alternate (001) planes (the real alloy is mostly random), alone and with a neighbouring defect", "Capture at the (0/-1) level of defects on a site of Ga in In₀.₅Ga₀.₅As, with In and Ga in alternate (001) planes (the real alloy is mostly random)", "Capture at the (0/-1) level of Au on a cation's site, in several hosts"], "method": "Every value is calculated by DFT, and not measured, in our plane-wave PAW DFT code. Each is under its method's name: the screened hybrid HSE06; DD-r²SCAN, which is r²SCAN with a share of 1/ε∞ = 0.086 of unscreened exact exchange; the middle-range hybrid HISS; or plain r²SCAN, whose gap is too narrow. The cell has 216 sites, on r²SCAN's lattice, with one mean-value k-point and smooth cutoffs centred on 330 eV (HSE06 and HISS) and 420 eV (DD-r²SCAN and r²SCAN). The defect's runs and the band edges take large frozen cores for As. Each charge's start came from a search of many sites, shapes and spins in r²SCAN and HSE06. HSE06 relaxed those starts. To find two states that a downhill path joins, one charge's structure is then given the other charge and relaxed. Each method relaxed both states at those spins, and followed each along the line through the minima, with closed shells kept unpolarised. Lower electronic states were searched for at both minima's structures, and not at the other points. The points take a looser SCF tolerance than the default, which moved a test's energy by under 0.2 meV. Where the carrier leaves its orbital on the defect, the difference of the two curves is extended as a straight line. Levels have Kumagai and Oba's correction (Phys. Rev. B 89, 195205), and count from that method's own band edges. The ions beyond the cell are added, as a second vibration that a point charge displaces, to the relaxation energies, Huang–Rhys factors, light, barriers and cross-sections. Cross-sections follow Alkauskas, Yan and Van de Walle (Phys. Rev. B 90, 075202), on each method's anharmonic curves. All take HSE06's electron–phonon coupling with the bands within 26 meV of the edge, uncorrected for the cell's charge, and a point charge's Sommerfeld factor at HSE06's harmonic mean mass. That analysis is by our own code. There is no spin–orbit coupling, dispersion term, vibrational entropy or narrowing of the gap by vibrations.", "lab_check": {"result": "This kind missed most of the marks that were set before it was compared with measurements. Only its levels passed. The figures are HSE06's, mostly for Si, Ge and GaN, and no gate oxide or silicon nitride was checked.", "levels": "Passed in HSE06 and DD-r²SCAN, and missed in the other two. 55 of 57 were found, and missed by 0.13 eV on average (10% of the gap), and by up to 0.67. DD-r²SCAN's missed by 0.13, HISS's by 0.18 and r²SCAN's by 0.28. Differences within a host missed by 0.14 eV, which is 90% of their mean size, though those over 0.2 eV had the right sign in 93% of pairs. The only three in oxides (Ga₂O₃ and ZnO) were all about 0.4 eV too shallow (34 to 71% of their depth). HSE06's gaps of GaN and AlN are 8% too narrow, and the other hybrids' 5 to 16% too wide. Oxides' gaps may be further off.", "relaxation_energies": "Missed. 20 were too large by 0.17 eV on average (53% of the measured mean), as an offset and not a factor, and the other hybrids' were larger still. In GaN about 0.07 eV of that comes from how the measured ones are defined. Changes within a host were good to 28%, and those over 0.1 eV had the right sign in 96% of pairs. Ten phonon energies were 37% too low, largely as they leave out the ions beyond the cell.", "light": "Missed. All 16 energies were too low, by 0.45 eV on average (17%; DD-r²SCAN's missed by 12% and HISS's by 11%) and by up to 1.3 in ZnO, though changes over 0.2 eV within a host all had the right sign. Ten widths in GaN were within 11% on average, but their order was unreliable.", "cross_sections": "Missed badly. 30 of 44 got a value. The 16 that release under three times their relaxation energy were off by a median factor of 10, and by up to 10⁵. The other 14 were off by a median factor of about 6,000, and by up to 10¹⁰ or more, nearly all too low, as were all 7 at attractive centres.", "barriers": "Missed. The cross-sections' own had a value for only 11, which missed by 0.02 eV on average, or as much as their size. Of the 16 classical barriers on the curves, 8 were under 0.1 eV, and the rest were 0.12 to 2.3 eV. So a high barrier or a small cross-section here doesn't show that the real capture is slow."}, "known_error": "A random sample, of 69 levels of 25 defects, was repeated in HSE06 in a cell about twice as large, at one k-point. In gaps over 2 eV the levels moved by 0.3% of the gap on average, the relaxation energies by 1.5% of their mean and the barriers by 5% of theirs. In narrower gaps those were 1.3%, 7% and 27%, the last mostly in a few cases. Cross-sections typically moved under twofold, but at worst by over 10⁵ (in Ge). By the later, fuller set of those repeats, about one in nine distances between the minima, and one in seven Huang–Rhys factors, moved by 10% or more. Searching 26 crossings in all coordinates changed their barriers by about 20% of their mean, and lowered 5 by over 0.1 eV. In a small cell, VASP's HSE06 repeated 172 sums of the two relaxation energies to 0.3% of their mean in the wider gaps, and to 0.5% in the narrower. In one more it ended in another electronic state, and was 55% higher. A barrier that rests on an extended curve is rough. Searching 47 defects again, with three times the random moves, found a state that was over 0.1 eV lower at 5 of their 154 stable charges (3%), all in oxides.", "definitions": "Q is the mass-weighted distance along the straight line from the higher charge's minimum (x = 0) to the lower's (x = 1). A charge's relaxation energy is its energy at the other's structure above its own minimum. Its phonon energy is from the cell's curvature along Q about that minimum, and its Huang–Rhys factor counts the phonons in its relaxation. A barrier on the curves is the least classical energy at which the two states meet, with the carrier at its band's edge. Tunnelling or a crossing off the line can make a real activation energy far lower, and a repulsive centre's field adds to it. Marcus's is (released − λ)²/4λ, for the mean relaxation energy λ, where the two are within twofold. A capture is inverted if it releases more than the final charge's relaxation energy. Light's energies are vertical ones, between the level and that band's edge. They're given where they lie in the gap and both charges keep the carrier on the defect, and don't show that it glows. A width is at half height, for a Gaussian. It takes one vibration along the line for all those in the cell, and so is narrower than they would give wherever soft and stiff ones both take part. A cross-section is for direct capture by many phonons alone, into one final structure, and is the coefficient over √(3kT/m), with the density-of-states mass. It leaves out capture through excited or hydrogen-like states, other vibrations, Auger capture and light, so a real one can be far larger. The carrier is taken to be in its band, though many oxides trap holes by themselves. A host's atom between the sites, with an empty site beside it, has sometimes just swung aside by about 1 Å, with its bonds whole. A small v is a vacancy.", "notes_with_values_in_HSE06_unless_they_name_another_method": ["Some of these results are doubtful; see the notes after them."], "band_gap_eV": {"HSE06": 0.63, "DD-r²SCAN": 0.65, "HISS": 0.95, "r²SCAN": 0.3}, "level_above_valence_band_eV": {"HSE06": 0.31, "DD-r²SCAN": 0.33, "HISS": 0.35, "r²SCAN": 0.22}, "distance_between_the_minima_u½Å": {"HSE06": 2.11, "DD-r²SCAN": 1.97, "HISS": 2.09, "r²SCAN": 1.79}, "longest_move_of_an_atom_Å": {"HSE06": 0.07, "DD-r²SCAN": 0.06, "HISS": 0.07, "r²SCAN": 0.06}, "part_of_each_relaxation_energy_from_ions_beyond_the_cell_eV": 0.02, "states": [{"charge": 0, "net_spin_μB": 0, "structure_in_HSE06": "One Au lies on a 4-fold site of Ga, with 4 As at 2.53 Å.", "relaxation_energy_eV": {"HSE06": 0.08, "DD-r²SCAN": 0.07, "HISS": 0.09, "r²SCAN": 0.06}, "phonon_energy_meV": {"HSE06": 11, "DD-r²SCAN": 11, "HISS": 12, "r²SCAN": 10}, "Huang_Rhys_factor": {"HSE06": 6.2, "DD-r²SCAN": 5.4, "HISS": 6.8, "r²SCAN": 4.5}}, {"charge": -1, "net_spin_μB": 1, "structure_in_HSE06": "One Au lies on a 4-fold site of Ga, with 4 As at 2.53 to 2.54 Å.", "relaxation_energy_eV": {"HSE06": 0.09, "DD-r²SCAN": 0.08, "HISS": 0.1, "r²SCAN": 0.06}, "phonon_energy_meV": {"HSE06": 11, "DD-r²SCAN": 11, "HISS": 12, "r²SCAN": 11}, "Huang_Rhys_factor": {"HSE06": 6.6, "DD-r²SCAN": 5.8, "HISS": 7.1, "r²SCAN": 4.7}}], "electron_capture": {"reaction": "Au_Ga(0) + e⁻ → Au_Ga(-1)", "centre": "neutral", "energy_released_eV": {"HSE06": 0.32, "DD-r²SCAN": 0.32, "HISS": 0.6, "r²SCAN": 0.08}, "barrier_on_the_curves_eV": {"HSE06": 0.15, "DD-r²SCAN": 0.17, "HISS": 0.57, "r²SCAN": 0.0}, "Marcus's_barrier_eV": {"HSE06": 0.17, "DD-r²SCAN": 0.2, "HISS": 0.65, "r²SCAN": 0.0}, "emitted_light_eV": {"HSE06": 0.24, "DD-r²SCAN": 0.24, "HISS": 0.5}, "its_width_at_0_K_eV": {"HSE06": 0.09, "DD-r²SCAN": 0.08, "HISS": 0.09}, "absorbed_light_that_frees_the_carrier_eV": {"HSE06": 0.4, "DD-r²SCAN": 0.39, "HISS": 0.69, "r²SCAN": 0.14}, "doubts_on_the_cross_section": "In HSE06 the capture releases over three times its relaxation energy, where one vibration gives far too little, and other routes usually take over. The coupling along the line is very weak, as it is where symmetry forbids it, so other vibrations, or a band just past the edge, may carry the capture. With the coupling at Au_Ga(0) instead, HSE06 gives 2.2e-21 cm².", "direct_multiphonon_cross_section_at_300_K_cm²": {"HSE06": 2.6e-20, "DD-r²SCAN": 1.4e-20, "HISS": "under 1e-24", "r²SCAN": 9.9e-19}, "in_HSE06": {"coupling_eV_per_u½Å": 0.0002, "coupling_taken_at": "Au_Ga(-1)", "Sommerfeld_factor_at_300_K": 1.0, "coefficient_at_300_K_cm³_per_s": 1.6e-12, "cross_section_cm²": {"150 K": 2.3e-21, "450 K": 8.3e-20}, "its_activation_energy_near_300_K_eV": 0.08}}, "hole_capture": {"reaction": "Au_Ga(-1) + h⁺ → Au_Ga(0)", "centre": "attractive", "energy_released_eV": {"HSE06": 0.31, "DD-r²SCAN": 0.33, "HISS": 0.35, "r²SCAN": 0.22}, "barrier_rests_on_an_extended_curve_in": "DD-r²SCAN, HISS and r²SCAN", "barrier_on_the_curves_eV": {"HSE06": 0.21, "DD-r²SCAN": 0.33, "HISS": 0.23, "r²SCAN": 0.12}, "Marcus's_barrier_eV": {"HSE06": 0.15, "DD-r²SCAN": 0.22, "HISS": 0.17, "r²SCAN": 0.1}, "emitted_light_eV": {"HSE06": 0.23, "DD-r²SCAN": 0.26, "HISS": 0.26, "r²SCAN": 0.16}, "its_width_at_0_K_eV": {"HSE06": 0.08, "DD-r²SCAN": 0.08, "HISS": 0.09, "r²SCAN": 0.07}, "absorbed_light_that_frees_the_carrier_eV": {"HSE06": 0.39, "DD-r²SCAN": 0.41, "HISS": 0.45, "r²SCAN": 0.28}, "doubts_on_the_cross_section": "In HSE06 the capture releases over three times its relaxation energy, where one vibration gives far too little, and other routes usually take over. With the coupling at Au_Ga(-1) instead, HSE06 gives 9.3e-17 cm². An attractive centre often captures much faster through its hydrogen-like states.", "direct_multiphonon_cross_section_at_300_K_cm²": {"HSE06": 1.8e-19, "DD-r²SCAN": 1.6e-20, "HISS": 8.9e-20, "r²SCAN": 1.8e-18}, "its_range_among_the_hybrids_in_decades": 1.1, "in_HSE06": {"coupling_eV_per_u½Å": 0.0003, "coupling_taken_at": "Au_Ga(0)", "Sommerfeld_factor_at_300_K": 3.6, "coefficient_at_300_K_cm³_per_s": 3.2e-12, "cross_section_cm²": {"150 K": 2.7e-20, "450 K": 5.8e-19}, "its_activation_energy_near_300_K_eV": 0.08}}, "agreement_between_methods": {"the_level_lies": {"in the gap's lower half": "HSE06 and HISS", "in the gap's upper half": "DD-r²SCAN and r²SCAN"}, "the_lower_barrier_on_the_curves_is": {"the electron's": "HSE06, DD-r²SCAN and r²SCAN", "the hole's": "HISS"}, "the_electron's_capture_is": {"inverted": "HSE06, DD-r²SCAN, HISS and r²SCAN"}, "the_hole's_capture_is": {"inverted": "HSE06, DD-r²SCAN, HISS and r²SCAN"}, "range_of_λ_among_the_hybrids_as_percent_of_its_mean": 25}, "atoms_in_HSE06": {"orbital_that_takes_the_carrier": "By Löwdin's projections at x = 0.5 and one k-point, which can make like atoms differ, it has 14% on As1 (mostly p), 14% on Au1 (mostly d), 11% on As2 (mostly p), 11% on As3 (mostly p) and 8% on As4 (mostly p), and 13% on the half of the atoms that is furthest from the defect.", "bonds_and_near_distances_that_change_most_Å_from_0_to_-1": ["As3–In4 2.636 → 2.605", "As2–In3 2.636 → 2.605", "As1–In1 2.635 → 2.605", "As1–In2 2.635 → 2.606", "As4–In5 2.622 → 2.594", "In6–As4 2.622 → 2.594"], "columns": "atom | place at x = 0, in Å from the defect's middle | move to x = 1, in Å | moments at x = 0 and 1, in μB | Bader charges likewise", "nearest_atoms": ["Au1 | 0.00 0.00 0.00 | 0.00 0.01 0.00 | 0.00 0.21 | -0.23 -0.23", "As1 | 0.00 -2.20 1.25 | 0.00 0.03 0.06 | 0.00 0.14 | -0.55 -0.59", "As2 | -2.20 -0.01 -1.25 | 0.02 0.00 -0.05 | 0.00 0.10 | -0.57 -0.61", "As3 | 2.20 -0.01 -1.25 | -0.02 0.00 -0.05 | 0.00 0.10 | -0.57 -0.61", "As4 | 0.00 2.19 1.27 | 0.00 -0.02 0.05 | 0.00 0.06 | -0.60 -0.63", "In1 | -2.06 -2.06 2.88 | 0.01 -0.01 0.03 | 0.00 0.02 | 0.82 0.83", "In2 | 2.06 -2.06 2.88 | -0.01 -0.01 0.03 | 0.00 0.02 | 0.82 0.83", "In3 | -2.08 2.06 -2.87 | -0.01 -0.01 -0.02 | 0.00 0.02 | 0.83 0.83", "In4 | 2.08 2.06 -2.87 | 0.02 -0.01 -0.03 | 0.00 0.02 | 0.83 0.83", "In5 | -2.06 2.10 2.89 | 0.01 0.01 0.02 | 0.00 0.01 | 0.83 0.83", "In6 | 2.06 2.10 2.89 | -0.01 0.01 0.02 | 0.00 0.01 | 0.83 0.83", "Ga1 | 0.00 -4.28 -0.02 | 0.00 0.05 0.04 | 0.00 0.00 | 0.81 0.81"]}, "curves_in_HSE06": {"columns": "x | Q in u½Å | the cell's energy in eV above its own minimum, of Au_Ga(0) | of Au_Ga(-1). Brackets mark a point that the curve leaves out, as one charge's electrons are changing their state there or before it, and a dash one that wasn't obtained.", "points": ["-6.38 | -13.44 | 2.592 | 3.475", "-4.67 | -9.83 | 1.396 | 2.100", "-3.06 | -6.44 | 0.601 | 1.098", "-1.49 | -3.14 | 0.142 | 0.420", "0.00 | 0.00 | 0.000 | 0.068", "0.25 | 0.53 | 0.004 | 0.038", "0.50 | 1.05 | 0.016 | 0.017", "0.75 | 1.58 | 0.035 | 0.004", "1.00 | 2.11 | 0.062 | 0.000", "2.43 | 5.12 | 0.355 | 0.139", "3.98 | 8.39 | (0.831) | 0.586", "5.69 | 11.99 | – | 1.340", "7.58 | 15.95 | – | 2.671"]}, "host_crystal": {"primitive_cell_Å": ["4.1530 0.0000 0.0000", "0.0000 4.1530 0.0000", "0.0000 0.0000 5.9224"], "supercell_matrix": [[3, -3, 0], [3, 3, 0], [0, 0, 3]], "nearest_image_Å": 17.6, "means_over_directions_in_HSE06": {"optical_permittivity": 11.64, "static_permittivity": 14.2, "mean_longitudinal_optical_phonon_meV": 32}, "masses_of_one_band_and_valley_in_HSE06": {"electron": {"density_of_states": 0.037, "harmonic_mean": 0.037}, "hole": {"density_of_states": 0.45, "harmonic_mean": 0.088}}}, "notes_on_the_results": {"notes_with_values_in_HSE06_unless_they_name_another_method": ["In the search for starts Au_Ga(0) had another spin within 0.1 eV, so its spin is undecided.", "In this host bonds that should be equal can come out slightly unequal. "]}, "run_times": ["HSE06 relaxation and search for lower electronic states in our DFT code, 3 runs (216 atoms): 35 to 44 s each on one H100.", "HSE06 in our DFT code: both charges' relaxations, the points of both curves, and the searches for lower electronic states (216 atoms): 353 s on one H100.", "HSE06 relaxation of the perfect supercell, and band edges in the primitive cell, in our DFT code (216 atoms): 15 s on one H200.", "HSE06 electron–phonon couplings with the band edges in our DFT code (216 atoms): 256 s on one H100.", "DD-r²SCAN in our DFT code: both charges' relaxations, the points of both curves, and the searches for lower electronic states (216 atoms): 516 s on one H100.", "DD-r²SCAN relaxation of the perfect supercell, and band edges in the primitive cell, in our DFT code (216 atoms): 36 s on one H100.", "HISS in our DFT code: both charges' relaxations, the points of both curves, and the searches for lower electronic states (216 atoms): 478 s on one H100.", "HISS relaxation of the perfect supercell, and band edges in the primitive cell, in our DFT code (216 atoms): 28 s on one H200.", "r²SCAN in our DFT code: both charges' relaxations, the points of both curves, and the searches for lower electronic states (216 atoms): 3,395 s on 32 vCPUs (AMD EPYC 9755).", "r²SCAN relaxation of the perfect supercell, and band edges in the primitive cell, in our DFT code (216 atoms): 100 s on 32 vCPUs (Intel Xeon)."]}